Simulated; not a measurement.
{"formula": "Li8ZrO6", "space_group": "R-3", "property": "band gap", "method": {"name": "HSE06, without phonons or spin–orbit coupling, but for the values that name the coupling", "program": "dft"}, "notes": ["HSE06's band edges were sought on its k-mesh, at points where the ground state's bands lie at or near their edges, and where its own levels pointed to a narrower gap. So a place that symmetry doesn't fix is usually taken from those bands, and is only rough.", "Coordinates of k are in the reciprocal axes of the conventional cell."], "structure": {"cell": {"a": 5.456, "c": 15.422}, "sites": [["Li", "6c", 0, 0, 0.3447], ["Li", "18f", 0.018, 0.3735, 0.8781], ["Zr", "3a", 0, 0, 0], ["O", "18f", 0.0109, 0.3174, 0.0817]], "relaxed_in": "r²SCAN", "starting_structure": "a calculated one from the Materials Project"}, "values": {"band_gap_eV": 6.65, "gap_type": "indirect", "valence_top_at": "Γ", "conduction_bottom_at": "zone-boundary point k = (0, 0.5, 1)", "least_direct_gap_eV": 6.9, "least_direct_gap_at": "near k = (0.59, −0.38, 0.33)", "band_gap_with_spin_orbit_eV": 6.64}, "ground_state": {"method": "r²SCAN", "program": "dft", "energy_above_hull_meV_per_atom": 0, "band_gap_eV": 5.56, "magnetic_order": "none"}, "notes_on_the_results": {"notes": ["The gap with spin–orbit coupling is HSE06's, less the 0.01 eV that the coupling takes from the gap in r²SCAN on this structure."], "on_the_method": {"known_error": "In our tests on 19 crystals other than halides to which it gave over 6 eV, HSE06 missed the measured gap, mostly an edge of absorption, by 0.65 eV on average, and was usually too narrow."}}, "run_times": {"this_property": ["HSE06 single point with band energies (15 atoms, 50 k-points, bands at 3 k-points): 12 s on 16 vCPUs (AMD EPYC).", "r²SCAN+SOC single point with band energies (15 atoms, 81 k-points, with a search for the band edges over many further k-points): 9 s on 16 vCPUs (AMD EPYC).", "Together these used 5.6 vCPU-minutes.", "Of these, the runs added for a study of the band edges with spin–orbit coupling (methods run: r²SCAN+SOC) used 2.4 vCPU-minutes.", "A calculation may also rest on runs that weren't added for it."]}}